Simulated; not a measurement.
{"material": "amorphous La₀.₈Nb₀.₂O₁.₇ on GaN", "family": "amorphous insulators on GaN and silicon carbide", "design": {"channel": "GaN", "host": "La", "guest": "Nb", "share": 0.2, "nitrogen": 0}, "what": "one periodic stack of amorphous La₀.₈Nb₀.₂O₁.₇ and GaN(0001), with two interfaces", "formula": "Ga120La29Nb7H18N120O70", "method": "Quenched from the melt with the learned potential PET-MAD, and partly relaxed in r²SCAN with the channel's inner planes held. The barriers use this stack's line-up, HSE06 edges for the channel, and dielectric-dependent PBE0 edges for the vibrating glass. The channel is two mirrored halves, whose backs are capped with hydrogen and face each other across a gap.", "check_against_measurements": {"summary": "Barriers for holes were compared with 18 photoemission values from three groups, mostly of simple oxides on GaN. A change of insulator within one group's values was 0.63 eV off, against 1.03 eV for predicting no change, but among the metal oxides alone it was hardly better than predicting no change. Barriers for electrons failed the same check (1.6 eV off, no better than no change), and oxynitrides, the interface's own dipole and the other properties are unchecked.", "properties": {"barrier for holes": {"bar": "missed, with an error in a change of 0.63 eV, where 0.5 was allowed and predicting no change gives 1.03", "least_change_taken_as_resolved": "0.65 eV"}}, "failed": {"barrier for electrons": "an error in a change of 1.63 eV, against a bar of 0.50 and 1.60 for predicting no change"}}, "known_limit": "Against 12 measured cases on GaN and SiC, ten of this method's conduction edges were within about 0.8 eV, as often high as low. MgO's was about 3 eV too low, and that of an oxide of Al and Ti 1.5 eV too high. So a change in the barrier for electrons between insulators was no better than predicting none.", "caveats": ["By our own rule, a cell is partly crystallised if its cations' strongest Bragg peak is over half a perfect crystal's. Glassy ones have 0.15 to 0.4 of it, and some lie between.", "The hybrid's gaps of these glasses can miss those of real films by about 2 eV either way. Silica's is 9.9 eV against a measured 8.9 (Afanas'ev and Stesmans, 2000), and MgO's barriers on GaN are 2.3 eV for holes and 0.1 for electrons, against a measured 1.2 and 2.8 (Supardan and colleagues, 2019)."], "against_photoemission": "This very pair wasn't compared. In the check's La₂O₃ on GaN, the barrier for holes is 0.97 eV below one group's measured value. This design may miss by another amount.", "quench_ps": 13.8, "partly_crystallised": false, "strongest_bragg_peak_of_the_cations": 0.352, "barriers_ev": {"electrons": 1.895, "holes": 0.378}, "r2scan_gap_at_one_k_point_ev": 2.234, "largest_force_left_ev_angstrom": 0.143, "structure_from_learned_potential": {"lattice_angstrom": [[9.567, 5.524, 0.0], [-9.567, 5.524, 0.0], [0.0, 0.0, 47.759]], "sites_fractional": [["Ga", 0.9996, 0.4964, 0.5796], ["Ga", 0.1636, 0.8294, 0.5902], ["Ga", 0.002, 1.0, 0.5903], ["Ga", 0.1804, 0.3358, 0.5892], ["Ga", 0.3309, 0.6644, 0.5856], ["Ga", 0.3289, 0.1625, 0.587], ["Ga", 0.5017, 0.5014, 0.5789], ["Ga", 0.6692, 0.8371, 0.5855], ["Ga", 0.4994, 0.006, 0.5854], ["Ga", 0.6657, 0.3343, 0.5906], ["Ga", 0.8366, 0.6693, 0.5901], ["Ga", 0.8328, 0.1677, 0.5884], ["N", 0.1662, 0.6656, 0.5736], ["N", 0.3286, 0.9951, 0.5739], ["N", 0.1647, 0.1654, 0.574], ["N", 0.3358, 0.5034, 0.5725], ["N", 0.4989, 0.8345, 0.574], ["N", 0.4999, 0.3327, 0.574], ["N", 0.6703, 0.6693, 0.5741], ["N", 0.8359, 0.0024, 0.5746], ["N", 0.6677, 0.1713, 0.5742], ["N", 0.8326, 0.4998, 0.575], ["N", 0.0003, 0.8332, 0.5751], ["N", 0.0074, 0.3325, 0.5748], ["Ga", 0.1679, 0.6691, 0.5321], ["Ga", 0.3319, 0.9988, 0.5331], ["Ga", 0.1657, 0.1656, 0.5335], ["Ga", 0.3313, 0.4996, 0.5315], ["Ga", 0.5002, 0.834, 0.5327], ["Ga", 0.4999, 0.3304, 0.5324], ["Ga", 0.6696, 0.6691, 0.5321], ["Ga", 0.8354, 0.0012, 0.5335], ["Ga", 0.6674, 0.1677, 0.5333], ["Ga", 0.8309, 0.5, 0.5329], ["Ga", 0.0007, 0.8343, 0.5342], ["Ga", 0.001, 0.3308, 0.5327], ["N", 0.0, 0.5, 0.5197], ["N", 0.1667, 0.8333, 0.5197], ["N", 0.0, 0.0, 0.5197], ["N", 0.1667, 0.3333, 0.5197], ["N", 0.3333, 0.6667, 0.5197], ["N", 0.3333, 0.1667, 0.5197], ["N", 0.5, 0.5, 0.5197], ["N", 0.6667, 0.8333, 0.5197], ["N", 0.5, 0.0, 0.5197], ["N", 0.6667, 0.3333, 0.5197], ["N", 0.8333, 0.6667, 0.5197], ["N", 0.8333, 0.1667, 0.5197], ["Ga", 0.0, 0.5, 0.4787], ["Ga", 0.1667, 0.8333, 0.4787], ["Ga", 0.0, 0.0, 0.4787], ["Ga", 0.1667, 0.3333, 0.4787], ["Ga", 0.3333, 0.6667, 0.4787], ["Ga", 0.3333, 0.1667, 0.4787], ["Ga", 0.5, 0.5, 0.4787], ["Ga", 0.6667, 0.8333, 0.4787], ["Ga", 0.5, 0.0, 0.4787], ["Ga", 0.6667, 0.3333, 0.4787], ["Ga", 0.8333, 0.6667, 0.4787], ["Ga", 0.8333, 0.1667, 0.4787], ["N", 0.1667, 0.6667, 0.4653], ["N", 0.3333, 1.0, 0.4653], ["N", 0.1667, 0.1667, 0.4653], ["N", 0.3333, 0.5, 0.4653], ["N", 0.5, 0.8333, 0.4653], ["N", 0.5, 0.3333, 0.4653], ["N", 0.6667, 0.6667, 0.4653], ["N", 0.8333, 1.0, 0.4653], ["N", 0.6667, 0.1667, 0.4653], ["N", 0.8333, 0.5, 0.4653], ["N", 0.0, 0.8333, 0.4653], ["N", 1.0, 0.3333, 0.4653], ["Ga", 0.1667, 0.6667, 0.4243], ["Ga", 0.3333, 1.0, 0.4243], ["Ga", 0.1667, 0.1667, 0.4243], ["Ga", 0.3333, 0.5, 0.4243], ["Ga", 0.5, 0.8333, 0.4243], ["Ga", 0.5, 0.3333, 0.4243], ["Ga", 0.6667, 0.6667, 0.4243], ["Ga", 0.8333, 1.0, 0.4243], ["Ga", 0.6667, 0.1667, 0.4243], ["Ga", 0.8333, 0.5, 0.4243], ["Ga", 0.0, 0.8333, 0.4243], ["Ga", 1.0, 0.3333, 0.4243], ["N", 0.0, 0.5, 0.4109], ["N", 0.1667, 0.8333, 0.4109], ["N", 0.0, 0.0, 0.4109], ["N", 0.1667, 0.3333, 0.4109], ["N", 0.3333, 0.6667, 0.4109], ["N", 0.3333, 0.1667, 0.4109], ["N", 0.5, 0.5, 0.4109], ["N", 0.6667, 0.8333, 0.4109], ["N", 0.5, 0.0, 0.4109], ["N", 0.6667, 0.3333, 0.4109], ["N", 0.8333, 0.6667, 0.4109], ["N", 0.8333, 0.1667, 0.4109], ["Ga", 0.0, 0.5, 0.37], ["Ga", 0.1667, 0.8333, 0.37], ["Ga", 0.0, 0.0, 0.37], ["Ga", 0.1667, 0.3333, 0.37], ["Ga", 0.3333, 0.6667, 0.37], ["Ga", 0.3333, 0.1667, 0.37], ["Ga", 0.5, 0.5, 0.37], ["Ga", 0.6667, 0.8333, 0.37], ["Ga", 0.5, 0.0, 0.37], ["Ga", 0.6667, 0.3333, 0.37], ["Ga", 0.8333, 0.6667, 0.37], ["Ga", 0.8333, 0.1667, 0.37], ["N", 0.1667, 0.6667, 0.3566], ["N", 0.3333, 1.0, 0.3566], ["N", 0.1667, 0.1667, 0.3566], ["N", 0.3333, 0.5, 0.3566], ["N", 0.5, 0.8333, 0.3566], ["N", 0.5, 0.3333, 0.3566], ["N", 0.6667, 0.6667, 0.3566], ["N", 0.8333, 1.0, 0.3566], ["N", 0.6667, 0.1667, 0.3566], ["N", 0.8333, 0.5, 0.3566], ["N", 0.0, 0.8333, 0.3566], ["N", 1.0, 0.3333, 0.3566], ["H", 0.3333, 1.0, 0.3352], ["H", 0.1667, 0.1667, 0.3352], ["H", 0.3333, 0.5, 0.3352], ["H", 0.5, 0.8333, 0.3352], ["H", 0.6667, 0.6667, 0.3352], ["H", 0.6667, 0.1667, 0.3352], ["H", 0.8333, 0.5, 0.3352], ["H", 0.0, 0.8333, 0.3352], ["H", 1.0, 0.3333, 0.3352], ["Ga", 0.9992, 0.4947, 0.0072], ["Ga", 0.1644, 0.8282, 0.9967], ["Ga", 0.9986, 0.0007, 0.9977], ["Ga", 0.1725, 0.348, 0.0006], ["Ga", 0.3329, 0.6671, 0.0099], ["Ga", 0.3341, 0.1679, 0.9964], ["Ga", 0.5025, 0.5, 0.0012], ["Ga", 0.6613, 0.8265, 0.9983], ["Ga", 0.5038, 0.0049, 0.998], ["Ga", 0.6703, 0.3294, 0.9986], ["Ga", 0.8321, 0.6642, 0.9964], ["Ga", 0.8286, 0.1602, 0.0033], ["N", 0.1638, 0.6646, 0.0146], ["N", 0.3315, 0.9981, 0.0109], ["N", 0.1681, 0.1728, 0.0108], ["N", 0.3386, 0.5034, 0.0161], ["N", 0.4997, 0.837, 0.0132], ["N", 0.5024, 0.3306, 0.0124], ["N", 0.6693, 0.6655, 0.0133], ["N", 0.8291, 0.9921, 0.0133], ["N", 0.6645, 0.1653, 0.0146], ["N", 0.8339, 0.4998, 0.0126], ["N", 0.0004, 0.8326, 0.011], ["N", 0.9982, 0.3286, 0.0154], ["Ga", 0.1654, 0.6683, 0.0564], ["Ga", 0.3332, 0.0002, 0.0528], ["Ga", 0.1672, 0.1665, 0.0531], ["Ga", 0.3342, 0.498, 0.0565], ["Ga", 0.5038, 0.8375, 0.0551], ["Ga", 0.4998, 0.3318, 0.0536], ["Ga", 0.6677, 0.6669, 0.0539], ["Ga", 0.8333, 0.9979, 0.0542], ["Ga", 0.6657, 0.1669, 0.0548], ["Ga", 0.8307, 0.5003, 0.0545], ["Ga", 0.9997, 0.8331, 0.0528], ["Ga", 0.9999, 0.3313, 0.0561], ["N", 0.0, 0.5, 0.0678], ["N", 0.1667, 0.8333, 0.0678], ["N", 0.0, 0.0, 0.0678], ["N", 0.1667, 0.3333, 0.0678], ["N", 0.3333, 0.6667, 0.0678], ["N", 0.3333, 0.1667, 0.0678], ["N", 0.5, 0.5, 0.0678], ["N", 0.6667, 0.8333, 0.0678], ["N", 0.5, 0.0, 0.0678], ["N", 0.6667, 0.3333, 0.0678], ["N", 0.8333, 0.6667, 0.0678], ["N", 0.8333, 0.1667, 0.0678], ["Ga", 0.0, 0.5, 0.1088], ["Ga", 0.1667, 0.8333, 0.1088], ["Ga", 0.0, 0.0, 0.1088], ["Ga", 0.1667, 0.3333, 0.1088], ["Ga", 0.3333, 0.6667, 0.1088], ["Ga", 0.3333, 0.1667, 0.1088], ["Ga", 0.5, 0.5, 0.1088], ["Ga", 0.6667, 0.8333, 0.1088], ["Ga", 0.5, 0.0, 0.1088], ["Ga", 0.6667, 0.3333, 0.1088], ["Ga", 0.8333, 0.6667, 0.1088], ["Ga", 0.8333, 0.1667, 0.1088], ["N", 0.1667, 0.6667, 0.1222], ["N", 0.3333, 1.0, 0.1222], ["N", 0.1667, 0.1667, 0.1222], ["N", 0.3333, 0.5, 0.1222], ["N", 0.5, 0.8333, 0.1222], ["N", 0.5, 0.3333, 0.1222], ["N", 0.6667, 0.6667, 0.1222], ["N", 0.8333, 1.0, 0.1222], ["N", 0.6667, 0.1667, 0.1222], ["N", 0.8333, 0.5, 0.1222], ["N", 0.0, 0.8333, 0.1222], ["N", 1.0, 0.3333, 0.1222], ["Ga", 0.1667, 0.6667, 0.1631], ["Ga", 0.3333, 1.0, 0.1631], ["Ga", 0.1667, 0.1667, 0.1631], ["Ga", 0.3333, 0.5, 0.1631], ["Ga", 0.5, 0.8333, 0.1631], ["Ga", 0.5, 0.3333, 0.1631], ["Ga", 0.6667, 0.6667, 0.1631], ["Ga", 0.8333, 1.0, 0.1631], ["Ga", 0.6667, 0.1667, 0.1631], ["Ga", 0.8333, 0.5, 0.1631], ["Ga", 0.0, 0.8333, 0.1631], ["Ga", 1.0, 0.3333, 0.1631], ["N", 0.0, 0.5, 0.1765], ["N", 0.1667, 0.8333, 0.1765], ["N", 0.0, 0.0, 0.1765], ["N", 0.1667, 0.3333, 0.1765], ["N", 0.3333, 0.6667, 0.1765], ["N", 0.3333, 0.1667, 0.1765], ["N", 0.5, 0.5, 0.1765], ["N", 0.6667, 0.8333, 0.1765], ["N", 0.5, 0.0, 0.1765], ["N", 0.6667, 0.3333, 0.1765], ["N", 0.8333, 0.6667, 0.1765], ["N", 0.8333, 0.1667, 0.1765], ["Ga", 0.0, 0.5, 0.2175], ["Ga", 0.1667, 0.8333, 0.2175], ["Ga", 0.0, 0.0, 0.2175], ["Ga", 0.1667, 0.3333, 0.2175], ["Ga", 0.3333, 0.6667, 0.2175], ["Ga", 0.3333, 0.1667, 0.2175], ["Ga", 0.5, 0.5, 0.2175], ["Ga", 0.6667, 0.8333, 0.2175], ["Ga", 0.5, 0.0, 0.2175], ["Ga", 0.6667, 0.3333, 0.2175], ["Ga", 0.8333, 0.6667, 0.2175], ["Ga", 0.8333, 0.1667, 0.2175], ["N", 0.1667, 0.6667, 0.2309], ["N", 0.3333, 1.0, 0.2309], ["N", 0.1667, 0.1667, 0.2309], ["N", 0.3333, 0.5, 0.2309], ["N", 0.5, 0.8333, 0.2309], ["N", 0.5, 0.3333, 0.2309], ["N", 0.6667, 0.6667, 0.2309], ["N", 0.8333, 1.0, 0.2309], ["N", 0.6667, 0.1667, 0.2309], ["N", 0.8333, 0.5, 0.2309], ["N", 0.0, 0.8333, 0.2309], ["N", 1.0, 0.3333, 0.2309], ["H", 0.3333, 1.0, 0.2523], ["H", 0.1667, 0.1667, 0.2523], ["H", 0.3333, 0.5, 0.2523], ["H", 0.5, 0.8333, 0.2523], ["H", 0.6667, 0.6667, 0.2523], ["H", 0.6667, 0.1667, 0.2523], ["H", 0.8333, 0.5, 0.2523], ["H", 0.0, 0.8333, 0.2523], ["H", 1.0, 0.3333, 0.2523], ["O", 0.0014, 0.0017, 0.6286], ["O", 0.8215, 0.427, 0.8706], ["O", 0.6365, 0.5182, 0.8503], ["La", 0.9264, 0.4113, 0.7232], ["O", 0.9514, 0.5658, 0.8005], ["O", 0.5374, 0.0274, 0.9594], ["La", 0.7299, 0.53, 0.781], ["O", 0.3541, 0.148, 0.7425], ["O", 0.7755, 0.4272, 0.6862], ["La", 0.0288, 0.23, 0.9394], ["Nb", 0.2164, 0.2994, 0.8806], ["La", 0.0011, 0.7905, 0.7278], ["O", 0.466, 0.8325, 0.6755], ["O", 0.5757, 0.1876, 0.9093], ["La", 0.2124, 0.2331, 0.7255], ["O", 0.0049, 0.0281, 0.7409], ["O", 0.4995, 0.9962, 0.6252], ["O", 0.2539, 0.4091, 0.9115], ["O", 0.5735, 0.6194, 0.6722], ["La", 0.7891, 0.0098, 0.7261], ["O", 0.4338, 0.3986, 0.7015], ["O", 0.9984, 0.811, 0.6791], ["O", 0.1692, 0.4258, 0.9661], ["O", 0.0359, 0.4252, 0.6699], ["O", 0.945, 0.0301, 0.8378], ["Nb", 0.7023, 0.1617, 0.9345], ["La", 0.2235, 0.9925, 0.6579], ["O", 0.3781, 0.2956, 0.8719], ["La", 0.3758, 0.0769, 0.7851], ["O", 0.3369, 0.6677, 0.6252], ["O", 0.6797, 0.2886, 0.7687], ["O", 0.4727, 0.1771, 0.676], ["O", 0.7239, 0.1787, 0.7121], ["O", 0.8468, 0.038, 0.6808], ["O", 0.7996, 0.238, 0.8233], ["O", 0.7583, 0.8265, 0.8733], ["La", 0.0074, 0.4858, 0.8422], ["Nb", 0.613, 0.6434, 0.8723], ["La", 0.0076, 0.0676, 0.7921], ["La", 0.2938, 0.5451, 0.7678], ["O", 0.881, 0.5739, 0.7439], ["O", 0.9836, 0.0103, 0.9592], ["O", 0.6068, 0.5003, 0.7406], ["O", 0.7443, 0.0377, 0.9148], ["O", 0.1144, 0.5892, 0.8834], ["O", 0.3481, 0.1701, 0.9574], ["O", 0.0626, 0.1309, 0.8925], ["Nb", 0.0656, 0.7688, 0.7991], ["O", 0.5495, 0.0205, 0.787], ["O", 0.8255, 0.6652, 0.6278], ["La", 0.8096, 0.8207, 0.933], ["O", 0.4466, 0.6542, 0.7269], ["O", 0.8292, 0.1703, 0.9655], ["O", 0.8785, 0.3141, 0.9199], ["La", 0.3934, 0.6291, 0.9402], ["O", 0.174, 0.7887, 0.9599], ["La", 0.9521, 0.593, 0.6577], ["La", 0.0501, 0.9061, 0.8648], ["O", 0.2332, 0.3161, 0.7827], ["O", 0.4967, 0.2742, 0.8157], ["O", 0.9111, 0.7834, 0.7867], ["Nb", 0.7445, 0.1743, 0.7862], ["O", 0.8378, 0.1912, 0.6258], ["Nb", 0.4875, 0.8311, 0.6385], ["O", 0.9024, 0.2424, 0.7623], ["La", 0.7979, 0.0614, 0.8652], ["O", 0.9334, 0.7474, 0.9002], ["O", 0.5188, 0.5926, 0.7918], ["O", 0.1043, 0.6563, 0.7028], ["O", 0.6555, 0.3455, 0.6282], ["O", 0.5721, 0.5942, 0.9099], ["La", 0.3266, 0.7912, 0.8672], ["O", 0.3329, 0.1555, 0.6245], ["O", 0.4636, 0.4832, 0.9639], ["O", 0.7538, 0.7674, 0.7144], ["La", 0.6025, 0.2771, 0.8587], ["O", 0.1692, 0.365, 0.8493], ["La", 0.394, 0.4107, 0.821], ["La", 0.0343, 0.2147, 0.6528], ["O", 0.7651, 0.9982, 0.7837], ["O", 0.1808, 0.8223, 0.7681], ["La", 0.5686, 0.2789, 0.7198], ["O", 0.574, 0.9546, 0.8491], ["La", 0.9535, 0.5624, 0.9146], ["Nb", 0.5698, 0.6009, 0.7123], ["O", 0.6183, 0.7876, 0.9611], ["O", 0.1047, 0.7483, 0.8385], ["La", 0.6903, 0.2026, 0.6606], ["O", 0.4648, 0.6394, 0.8542], ["O", 0.1562, 0.9771, 0.8103], ["O", 0.1625, 0.4307, 0.7263], ["O", 0.1948, 0.1735, 0.6788], ["La", 0.8104, 0.8251, 0.6604], ["La", 0.3272, 0.9647, 0.9314], ["La", 0.2511, 0.5888, 0.6887], ["O", 0.6508, 0.8365, 0.6249], ["La", 0.5548, 0.8211, 0.8089], ["O", 0.1537, 0.7971, 0.6278], ["La", 0.5293, 0.3673, 0.9362], ["La", 0.4468, 0.3554, 0.6529], ["O", 0.8163, 0.6474, 0.9582], ["O", 0.6844, 0.3238, 0.9599], ["O", 0.2617, 0.9504, 0.8834], ["O", 0.3177, 0.6859, 0.8048], ["O", 0.2381, 0.3579, 0.6256], ["O", 0.3837, 0.7927, 0.9125]]}, "structure_after_r2scan": {"lattice_angstrom": [[9.567, 5.524, 0.0], [-9.567, 5.524, 0.0], [0.0, 0.0, 47.759]], "sites_fractional": [["Ga", 0.9999, 0.4968, 0.5808], ["Ga", 0.1633, 0.8298, 0.5906], ["Ga", 0.001, 0.0001, 0.5903], ["Ga", 0.1809, 0.3358, 0.5892], ["Ga", 0.3307, 0.6646, 0.5861], ["Ga", 0.3284, 0.162, 0.5876], ["Ga", 0.5011, 0.5013, 0.5801], ["Ga", 0.6688, 0.8368, 0.586], ["Ga", 0.499, 0.0052, 0.5863], ["Ga", 0.6656, 0.3338, 0.5914], ["Ga", 0.8366, 0.6698, 0.5907], ["Ga", 0.8313, 0.1672, 0.5887], ["N", 0.1661, 0.6658, 0.5737], ["N", 0.3291, 0.9951, 0.574], ["N", 0.1649, 0.1652, 0.5738], ["N", 0.3359, 0.504, 0.5724], ["N", 0.4987, 0.8345, 0.574], ["N", 0.4998, 0.3327, 0.5743], ["N", 0.6698, 0.669, 0.5742], ["N", 0.8348, 0.0023, 0.5744], ["N", 0.6663, 0.1707, 0.5743], ["N", 0.8327, 0.4998, 0.5752], ["N", 0.0002, 0.8335, 0.575], ["N", 0.007, 0.3325, 0.5748], ["Ga", 0.1677, 0.6689, 0.5326], ["Ga", 0.332, 0.9987, 0.5336], ["Ga", 0.1656, 0.1655, 0.5337], ["Ga", 0.3317, 0.4999, 0.5319], ["Ga", 0.5002, 0.8342, 0.5331], ["Ga", 0.4999, 0.3307, 0.533], ["Ga", 0.6694, 0.6689, 0.5327], ["Ga", 0.8351, 0.0011, 0.5337], ["Ga", 0.6668, 0.1675, 0.5337], ["Ga", 0.8311, 0.5001, 0.5335], ["Ga", 0.0006, 0.8343, 0.5345], ["Ga", 0.001, 0.3311, 0.5332], ["N", 0.0, 0.5, 0.5197], ["N", 0.1667, 0.8333, 0.5197], ["N", 0.0, 0.0, 0.5197], ["N", 0.1667, 0.3333, 0.5197], ["N", 0.3333, 0.6667, 0.5197], ["N", 0.3333, 0.1667, 0.5197], ["N", 0.5, 0.5, 0.5197], ["N", 0.6667, 0.8333, 0.5197], ["N", 0.5, 0.0, 0.5197], ["N", 0.6667, 0.3333, 0.5197], ["N", 0.8333, 0.6667, 0.5197], ["N", 0.8333, 0.1667, 0.5197], ["Ga", 0.0, 0.5, 0.4787], ["Ga", 0.1667, 0.8333, 0.4787], ["Ga", 0.0, 0.0, 0.4787], ["Ga", 0.1667, 0.3333, 0.4787], ["Ga", 0.3333, 0.6667, 0.4787], ["Ga", 0.3333, 0.1667, 0.4787], ["Ga", 0.5, 0.5, 0.4787], ["Ga", 0.6667, 0.8333, 0.4787], ["Ga", 0.5, 0.0, 0.4787], ["Ga", 0.6667, 0.3333, 0.4787], ["Ga", 0.8333, 0.6667, 0.4787], ["Ga", 0.8333, 0.1667, 0.4787], ["N", 0.1667, 0.6667, 0.4653], ["N", 0.3333, 1.0, 0.4653], ["N", 0.1667, 0.1667, 0.4653], ["N", 0.3333, 0.5, 0.4653], ["N", 0.5, 0.8333, 0.4653], ["N", 0.5, 0.3333, 0.4653], ["N", 0.6667, 0.6667, 0.4653], ["N", 0.8333, 1.0, 0.4653], ["N", 0.6667, 0.1667, 0.4653], ["N", 0.8333, 0.5, 0.4653], ["N", 0.0, 0.8333, 0.4653], ["N", 1.0, 0.3333, 0.4653], ["Ga", 0.1667, 0.6667, 0.4243], ["Ga", 0.3333, 1.0, 0.4243], ["Ga", 0.1667, 0.1667, 0.4243], ["Ga", 0.3333, 0.5, 0.4243], ["Ga", 0.5, 0.8333, 0.4243], ["Ga", 0.5, 0.3333, 0.4243], ["Ga", 0.6667, 0.6667, 0.4243], ["Ga", 0.8333, 1.0, 0.4243], ["Ga", 0.6667, 0.1667, 0.4243], ["Ga", 0.8333, 0.5, 0.4243], ["Ga", 0.0, 0.8333, 0.4243], ["Ga", 1.0, 0.3333, 0.4243], ["N", 0.0, 0.5, 0.4109], ["N", 0.1667, 0.8333, 0.4109], ["N", 0.0, 0.0, 0.4109], ["N", 0.1667, 0.3333, 0.4109], ["N", 0.3333, 0.6667, 0.4109], ["N", 0.3333, 0.1667, 0.4109], ["N", 0.5, 0.5, 0.4109], ["N", 0.6667, 0.8333, 0.4109], ["N", 0.5, 0.0, 0.4109], ["N", 0.6667, 0.3333, 0.4109], ["N", 0.8333, 0.6667, 0.4109], ["N", 0.8333, 0.1667, 0.4109], ["Ga", 0.0, 0.5, 0.37], ["Ga", 0.1667, 0.8333, 0.37], ["Ga", 0.0, 0.0, 0.37], ["Ga", 0.1667, 0.3333, 0.37], ["Ga", 0.3333, 0.6667, 0.37], ["Ga", 0.3333, 0.1667, 0.37], ["Ga", 0.5, 0.5, 0.37], ["Ga", 0.6667, 0.8333, 0.37], ["Ga", 0.5, 0.0, 0.37], ["Ga", 0.6667, 0.3333, 0.37], ["Ga", 0.8333, 0.6667, 0.37], ["Ga", 0.8333, 0.1667, 0.37], ["N", 0.1667, 0.6667, 0.3566], ["N", 0.3333, 1.0, 0.3566], ["N", 0.1667, 0.1667, 0.3566], ["N", 0.3333, 0.5, 0.3566], ["N", 0.5, 0.8333, 0.3566], ["N", 0.5, 0.3333, 0.3566], ["N", 0.6667, 0.6667, 0.3566], ["N", 0.8333, 1.0, 0.3566], ["N", 0.6667, 0.1667, 0.3566], ["N", 0.8333, 0.5, 0.3566], ["N", 0.0, 0.8333, 0.3566], ["N", 1.0, 0.3333, 0.3566], ["H", 0.3333, 1.0, 0.3352], ["H", 0.1667, 0.1667, 0.3352], ["H", 0.3333, 0.5, 0.3352], ["H", 0.5, 0.8333, 0.3352], ["H", 0.6667, 0.6667, 0.3352], ["H", 0.6667, 0.1667, 0.3352], ["H", 0.8333, 0.5, 0.3352], ["H", 0.0, 0.8333, 0.3352], ["H", 1.0, 0.3333, 0.3352], ["Ga", 0.0142, 0.4895, 0.0001], ["Ga", 0.1641, 0.8275, 0.9967], ["Ga", 0.9989, 0.004, 0.9976], ["Ga", 0.1672, 0.3492, 0.0023], ["Ga", 0.3313, 0.6681, 0.0092], ["Ga", 0.3346, 0.1697, 0.9966], ["Ga", 0.5, 0.5007, 0.0009], ["Ga", 0.6625, 0.827, 0.9985], ["Ga", 0.5034, 0.0069, 0.998], ["Ga", 0.6726, 0.3333, 0.9989], ["Ga", 0.8354, 0.6639, 0.9957], ["Ga", 0.8262, 0.1599, 0.0045], ["N", 0.1633, 0.6651, 0.0147], ["N", 0.331, 0.9991, 0.0111], ["N", 0.1691, 0.1755, 0.011], ["N", 0.3371, 0.5042, 0.0162], ["N", 0.5, 0.8376, 0.013], ["N", 0.503, 0.3333, 0.0125], ["N", 0.67, 0.6643, 0.0129], ["N", 0.8283, 0.9919, 0.0137], ["N", 0.662, 0.1663, 0.015], ["N", 0.845, 0.5005, 0.0108], ["N", 0.0011, 0.8353, 0.0109], ["N", 0.9938, 0.3235, 0.0171], ["Ga", 0.1635, 0.667, 0.0555], ["Ga", 0.3329, 0.0, 0.0526], ["Ga", 0.1671, 0.1672, 0.053], ["Ga", 0.3342, 0.4987, 0.0564], ["Ga", 0.5032, 0.8372, 0.0547], ["Ga", 0.5002, 0.3323, 0.0534], ["Ga", 0.6681, 0.6666, 0.0535], ["Ga", 0.8332, 0.9981, 0.0542], ["Ga", 0.6652, 0.1671, 0.0549], ["Ga", 0.8347, 0.5005, 0.0528], ["Ga", 0.9997, 0.8333, 0.0525], ["Ga", 0.9991, 0.3326, 0.0563], ["N", 0.0, 0.5, 0.0678], ["N", 0.1667, 0.8333, 0.0678], ["N", 0.0, 0.0, 0.0678], ["N", 0.1667, 0.3333, 0.0678], ["N", 0.3333, 0.6667, 0.0678], ["N", 0.3333, 0.1667, 0.0678], ["N", 0.5, 0.5, 0.0678], ["N", 0.6667, 0.8333, 0.0678], ["N", 0.5, 0.0, 0.0678], ["N", 0.6667, 0.3333, 0.0678], ["N", 0.8333, 0.6667, 0.0678], ["N", 0.8333, 0.1667, 0.0678], ["Ga", 0.0, 0.5, 0.1088], ["Ga", 0.1667, 0.8333, 0.1088], ["Ga", 0.0, 0.0, 0.1088], ["Ga", 0.1667, 0.3333, 0.1088], ["Ga", 0.3333, 0.6667, 0.1088], ["Ga", 0.3333, 0.1667, 0.1088], ["Ga", 0.5, 0.5, 0.1088], ["Ga", 0.6667, 0.8333, 0.1088], ["Ga", 0.5, 0.0, 0.1088], ["Ga", 0.6667, 0.3333, 0.1088], ["Ga", 0.8333, 0.6667, 0.1088], ["Ga", 0.8333, 0.1667, 0.1088], ["N", 0.1667, 0.6667, 0.1222], ["N", 0.3333, 1.0, 0.1222], ["N", 0.1667, 0.1667, 0.1222], ["N", 0.3333, 0.5, 0.1222], ["N", 0.5, 0.8333, 0.1222], ["N", 0.5, 0.3333, 0.1222], ["N", 0.6667, 0.6667, 0.1222], ["N", 0.8333, 1.0, 0.1222], ["N", 0.6667, 0.1667, 0.1222], ["N", 0.8333, 0.5, 0.1222], ["N", 0.0, 0.8333, 0.1222], ["N", 1.0, 0.3333, 0.1222], ["Ga", 0.1667, 0.6667, 0.1631], ["Ga", 0.3333, 1.0, 0.1631], ["Ga", 0.1667, 0.1667, 0.1631], ["Ga", 0.3333, 0.5, 0.1631], ["Ga", 0.5, 0.8333, 0.1631], ["Ga", 0.5, 0.3333, 0.1631], ["Ga", 0.6667, 0.6667, 0.1631], ["Ga", 0.8333, 1.0, 0.1631], ["Ga", 0.6667, 0.1667, 0.1631], ["Ga", 0.8333, 0.5, 0.1631], ["Ga", 0.0, 0.8333, 0.1631], ["Ga", 1.0, 0.3333, 0.1631], ["N", 0.0, 0.5, 0.1765], ["N", 0.1667, 0.8333, 0.1765], ["N", 0.0, 0.0, 0.1765], ["N", 0.1667, 0.3333, 0.1765], ["N", 0.3333, 0.6667, 0.1765], ["N", 0.3333, 0.1667, 0.1765], ["N", 0.5, 0.5, 0.1765], ["N", 0.6667, 0.8333, 0.1765], ["N", 0.5, 0.0, 0.1765], ["N", 0.6667, 0.3333, 0.1765], ["N", 0.8333, 0.6667, 0.1765], ["N", 0.8333, 0.1667, 0.1765], ["Ga", 0.0, 0.5, 0.2175], ["Ga", 0.1667, 0.8333, 0.2175], ["Ga", 0.0, 0.0, 0.2175], ["Ga", 0.1667, 0.3333, 0.2175], ["Ga", 0.3333, 0.6667, 0.2175], ["Ga", 0.3333, 0.1667, 0.2175], ["Ga", 0.5, 0.5, 0.2175], ["Ga", 0.6667, 0.8333, 0.2175], ["Ga", 0.5, 0.0, 0.2175], ["Ga", 0.6667, 0.3333, 0.2175], ["Ga", 0.8333, 0.6667, 0.2175], ["Ga", 0.8333, 0.1667, 0.2175], ["N", 0.1667, 0.6667, 0.2309], ["N", 0.3333, 1.0, 0.2309], ["N", 0.1667, 0.1667, 0.2309], ["N", 0.3333, 0.5, 0.2309], ["N", 0.5, 0.8333, 0.2309], ["N", 0.5, 0.3333, 0.2309], ["N", 0.6667, 0.6667, 0.2309], ["N", 0.8333, 1.0, 0.2309], ["N", 0.6667, 0.1667, 0.2309], ["N", 0.8333, 0.5, 0.2309], ["N", 0.0, 0.8333, 0.2309], ["N", 1.0, 0.3333, 0.2309], ["H", 0.3333, 1.0, 0.2523], ["H", 0.1667, 0.1667, 0.2523], ["H", 0.3333, 0.5, 0.2523], ["H", 0.5, 0.8333, 0.2523], ["H", 0.6667, 0.6667, 0.2523], ["H", 0.6667, 0.1667, 0.2523], ["H", 0.8333, 0.5, 0.2523], ["H", 0.0, 0.8333, 0.2523], ["H", 1.0, 0.3333, 0.2523], ["O", 0.9975, 0.0043, 0.6283], ["O", 0.8194, 0.4531, 0.8739], ["O", 0.6386, 0.5405, 0.8487], ["La", 0.9179, 0.4166, 0.7288], ["O", 0.9295, 0.5837, 0.805], ["O", 0.5344, 0.0339, 0.9596], ["La", 0.7162, 0.5441, 0.7831], ["O", 0.3418, 0.1464, 0.7421], ["O", 0.7706, 0.4229, 0.688], ["La", 0.0167, 0.2419, 0.9399], ["Nb", 0.216, 0.3236, 0.8829], ["La", 0.9957, 0.7982, 0.7297], ["O", 0.4627, 0.8319, 0.6764], ["O", 0.5748, 0.1971, 0.9097], ["La", 0.203, 0.2311, 0.7248], ["O", 0.9916, 0.0378, 0.741], ["O", 0.4999, 0.9933, 0.6257], ["O", 0.2424, 0.4252, 0.9153], ["O", 0.5719, 0.6179, 0.6713], ["La", 0.7725, 0.0027, 0.726], ["O", 0.426, 0.3986, 0.7016], ["O", 0.9993, 0.8184, 0.6802], ["O", 0.1333, 0.4511, 0.9723], ["O", 0.0394, 0.4352, 0.6651], ["O", 0.9367, 0.0475, 0.8382], ["Nb", 0.6993, 0.1776, 0.9358], ["La", 0.2217, 0.9909, 0.6589], ["O", 0.3808, 0.3237, 0.8749], ["La", 0.3622, 0.0956, 0.7871], ["O", 0.3359, 0.6684, 0.6254], ["O", 0.6731, 0.3004, 0.7694], ["O", 0.4717, 0.1741, 0.6768], ["O", 0.7225, 0.1817, 0.716], ["O", 0.8339, 0.0432, 0.6796], ["O", 0.7704, 0.2468, 0.8276], ["O", 0.7587, 0.8382, 0.8764], ["La", 0.0003, 0.5029, 0.8439], ["Nb", 0.6121, 0.6567, 0.8727], ["La", 0.9963, 0.0868, 0.7924], ["La", 0.281, 0.5356, 0.7677], ["O", 0.8816, 0.5866, 0.747], ["O", 0.9836, 0.0251, 0.9598], ["O", 0.6078, 0.5062, 0.7395], ["O", 0.7602, 0.0652, 0.9163], ["O", 0.117, 0.605, 0.8844], ["O", 0.3445, 0.1725, 0.9579], ["O", 0.0682, 0.1507, 0.8942], ["Nb", 0.0516, 0.7854, 0.8009], ["O", 0.5327, 0.0355, 0.7911], ["O", 0.824, 0.6672, 0.628], ["La", 0.8167, 0.837, 0.9323], ["O", 0.4389, 0.6512, 0.7266], ["O", 0.8238, 0.1799, 0.9672], ["O", 0.8772, 0.3379, 0.9242], ["La", 0.4036, 0.6513, 0.9391], ["O", 0.1739, 0.7893, 0.9598], ["La", 0.9454, 0.5912, 0.6599], ["La", 0.0635, 0.9363, 0.8653], ["O", 0.2303, 0.3141, 0.7831], ["O", 0.4904, 0.2943, 0.8167], ["O", 0.8981, 0.8, 0.7874], ["Nb", 0.7326, 0.1898, 0.7893], ["O", 0.8338, 0.1906, 0.6258], ["Nb", 0.4871, 0.8288, 0.6396], ["O", 0.9141, 0.2806, 0.7728], ["La", 0.7859, 0.0682, 0.8655], ["O", 0.9614, 0.788, 0.9029], ["O", 0.5186, 0.6023, 0.7915], ["O", 0.0932, 0.6509, 0.704], ["O", 0.6559, 0.3457, 0.6288], ["O", 0.5754, 0.6027, 0.9105], ["La", 0.3257, 0.8021, 0.8666], ["O", 0.3318, 0.1512, 0.6247], ["O", 0.4485, 0.4841, 0.9643], ["O", 0.7467, 0.7717, 0.7138], ["La", 0.6043, 0.3011, 0.8588], ["O", 0.1647, 0.3814, 0.8512], ["La", 0.3876, 0.4311, 0.8229], ["La", 0.0313, 0.2176, 0.6524], ["O", 0.7493, 0.0157, 0.7814], ["O", 0.1683, 0.8335, 0.7704], ["La", 0.5604, 0.2787, 0.7213], ["O", 0.5672, 0.9422, 0.8485], ["La", 0.9606, 0.5884, 0.9169], ["Nb", 0.5637, 0.6008, 0.7116], ["O", 0.6224, 0.7952, 0.9612], ["O", 0.1081, 0.768, 0.8393], ["La", 0.6922, 0.2034, 0.6628], ["O", 0.4572, 0.6468, 0.8564], ["O", 0.1431, 0.9922, 0.8122], ["O", 0.1459, 0.4232, 0.7256], ["O", 0.191, 0.1733, 0.6778], ["La", 0.81, 0.8289, 0.6609], ["La", 0.324, 0.9721, 0.9307], ["La", 0.2414, 0.5866, 0.6891], ["O", 0.6496, 0.8339, 0.625], ["La", 0.5417, 0.8281, 0.8066], ["O", 0.1524, 0.7988, 0.628], ["La", 0.519, 0.3714, 0.9357], ["La", 0.4444, 0.3525, 0.6536], ["O", 0.8241, 0.6589, 0.9574], ["O", 0.6728, 0.3284, 0.9604], ["O", 0.2752, 0.9739, 0.8829], ["O", 0.3035, 0.6692, 0.8049], ["O", 0.2412, 0.3578, 0.6251], ["O", 0.3904, 0.8102, 0.9124]]}, "definitions": "The barrier for holes is the channel's valence edge less the insulator's, and that for electrons is the insulator's conduction edge less the channel's. By our own rule, the glass's valence edge passes over one filled level for every 20 anions, which in oxides usually puts it 0.2 to 0.7 eV under the highest, and with nitrogen can put it further. Its conduction edge passes over up to as many empty levels that are spread over fewer than ten atoms.", "run_times": ["r²SCAN and HSE06 on the channel's crystal (4 atoms): 11 s on 16 vCPUs (Intel Xeon).", "melt, quench and vibrations of the glass with PET-MAD, 6 runs (92 atoms): 1,123 to 1,785 s each on 4 vCPUs (AMD EPYC, Intel Xeon).", "r²SCAN relaxation of the glass in the DFT code, 6 runs (92 atoms): 192 to 1,268 s each on 16 vCPUs (AMD EPYC, Intel Xeon).", "levels of the glass in the DFT code, once with HSE06 and twice with dielectric-dependent PBE0, 6 runs (92 atoms): 231 to 415 s each on 16 vCPUs (AMD EPYC, Intel Xeon).", "melt and quench of the insulator on the channel with PET-MAD, 10 runs (274 atoms): 575 to 4,287 s each on 16 vCPUs (AMD EPYC, Intel Xeon).", "r²SCAN relaxation of the stack in the DFT code, 10 runs (364 atoms): 432 to 1,181 s each on 16 vCPUs (AMD EPYC, Intel Xeon)."]}